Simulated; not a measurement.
{"material": "amorphous Sn₅₅Zn₄₅ oxide", "family": "amorphous oxide semiconductors", "design": {"base": "Zn", "second": "Sn", "second_percent": 55, "third": null, "third_percent": 0, "fourth": null, "fourth_percent": 0}, "nominal_atomic_percent": {"O": 60.78, "Sn": 21.57, "Zn": 17.65}, "method": "One cell of this glass, which learned potentials quenched from the melt and DFT then relaxed. One cell's values scatter about the glass's. Springs kept the hot anions from pairing. So fast a quench leaves more disorder than a real glass has, and the composition may really crystallise or unmix. VASP then calculated the cells in r²SCAN+rVV10 at one k-point, without spin. A cell counts as relaxed if no force is over 0.15 eV/Å. A learned potential proposes how the ions follow a strain or a field, and directions in which it slides are pinned. That can leave one cell's modulus a fifth too high. The moduli are Voigt's averages, an upper bound. Neighbours are counted within 1.32 times the cation's usual distance to its three nearest anions, and their means are over the cations. The mean bond length averages each kind of bond's median. The formation energy is from the elements' crystals and molecules, whose runs had their own cutoff and k-meshes, with no correction. The electrons' responses are plain r²SCAN's. ε∞ is from our DFT code, by perturbation theory on a 3×3×3 mesh, with the cells as VASP had relaxed them. The ions' part of κ is VASP's, with Born charges from a finite field at one k-point. The spectrum is VASP's, of independent electrons on a 3×3×3 mesh, with the empty bands raised by HSE06's shift. Tauc's line is fitted where α is 30,000 to 200,000 per cm, and no gap is given where it ends well below the cells' lowest transitions. The index is at 633 nm, from our DFT code's ε∞, with that spectrum's dispersion.", "check_against_measurements": {"summary": "Against measurements on dense films and bulk glasses of oxides and oxynitrides, this method's mean error, and its root-mean-square error in a change, were: density 1% low and 5% (45 cases); Young's modulus 18% low and 21% (29 cases); index 1% high and 3% (34 cases); dielectric constant κ 3% low and 37% (76 cases); Tauc gap 13% low and 23% (31 cases, and 1 with no value). Over amorphous materials of all sorts, they were 1% high and 2% for 50 bond lengths, and 1% high and 13% for 53 coordination numbers. No formation energy or thermal conductivity was compared. Those cases had ε∞ from VASP's finite field at one k-point, so the index and κ with our DFT code's ε∞ haven't been compared with measurements.", "properties": {"density": {"bar": "met", "least_change_taken_as_resolved": "12%"}, "Young's modulus": {"bar": "missed, with an error in a change of 21% (23% among films), against a bar of 11% and 64% for predicting no change", "least_change_taken_as_resolved": "26%"}, "refractive index": {"bar": "missed, with an error in a change of 4.1% among films, against a bar of 3.5% and 19% for predicting no change", "least_change_taken_as_resolved": "7%"}, "dielectric constant κ": {"bar": "missed, with an error in a change of 37% (45% among films), against a bar of 15% and 90% for predicting no change", "least_change_taken_as_resolved": "57%"}, "mean bond length": {"bar": "missed, with an error in a change of 2.7% among films, against a bar of 2% and 22% for predicting no change", "least_change_taken_as_resolved": "4%"}, "mean coordination number": {"bar": "missed, with an error in a change of 13% (15% among films), against a bar of 10% and 69% for predicting no change", "least_change_taken_as_resolved": "17%"}}}, "atoms_in_the_cell": {"O": 62, "Sn": 22, "Zn": 18}, "density_g_per_cm3": 6.359, "youngs_modulus_gpa": 127.668, "mean_coordination": 5.225, "mean_bond_length_angstrom": 2.041, "formation_energy_ev_per_atom": -1.696, "static_dielectric_constant": 15.083, "refractive_index": 2.156, "bulk_modulus_gpa": 118.527, "shear_modulus_gpa": 48.341, "electronic_dielectric_constant": 4.38, "hse06_gap_between_levels_at_gamma_ev": 2.111, "failures": [], "structure_from_the_learned_potential": {"cubic_cell_side_angstrom": 10.784, "positions_angstrom": {"O": [[1.922, 9.086, 7.657], [5.296, 5.553, 0.374], [7.0, 5.526, 3.354], [10.089, 8.125, 6.439], [5.482, 7.823, 2.608], [0.595, 3.377, 0.765], [7.419, 7.343, 6.162], [0.513, 7.171, 9.263], [8.933, 8.077, 3.835], [7.371, 5.312, 8.512], [7.113, 2.315, 7.204], [1.326, 4.186, 3.64], [3.813, 6.009, 4.036], [2.632, 8.824, 1.5], [2.118, 0.833, 6.188], [4.946, 1.417, 1.029], [1.288, 1.649, 9.345], [8.153, 10.232, 10.319], [3.409, 7.42, 9.972], [4.214, 10.298, 2.921], [5.322, 9.059, 7.593], [0.191, 1.59, 3.587], [5.567, 9.678, 0.611], [2.217, 3.785, 6.332], [1.643, 6.301, 6.305], [3.116, 2.067, 3.846], [2.059, 1.047, 1.169], [10.162, 4.97, 7.235], [2.234, 4.731, 9.174], [1.691, 7.439, 3.619], [3.879, 1.791, 7.7], [9.45, 5.237, 10.497], [10.114, 10.03, 2.106], [8.091, 2.236, 4.093], [7.139, 2.776, 0.255], [9.122, 0.085, 4.876], [6.731, 9.868, 4.731], [10.394, 2.483, 6.209], [7.85, 4.554, 5.812], [3.161, 10.311, 9.772], [3.698, 8.555, 5.263], [10.581, 7.537, 1.4], [1.807, 5.936, 1.002], [7.774, 10.334, 7.05], [5.678, 3.236, 2.818], [4.446, 6.042, 7.642], [3.167, 3.543, 1.314], [5.246, 1.063, 5.26], [0.813, 9.631, 4.647], [9.95, 5.407, 4.506], [7.834, 7.53, 0.87], [6.358, 7.615, 9.431], [9.293, 4.138, 2.126], [9.554, 1.43, 0.908], [8.801, 8.233, 8.833], [6.083, 0.549, 9.268], [10.508, 10.77, 7.426], [9.252, 2.813, 9.063], [4.726, 3.963, 5.613], [7.345, 0.325, 2.27], [4.453, 3.448, 9.771], [0.316, 9.485, 10.267]], "Sn": [[7.267, 1.05, 5.634], [0.294, 0.602, 5.491], [9.194, 0.885, 2.854], [8.381, 3.855, 7.573], [0.023, 8.492, 3.192], [0.455, 4.258, 5.526], [1.693, 2.547, 2.532], [9.175, 3.286, 0.27], [5.264, 3.518, 0.91], [8.393, 8.984, 5.608], [6.981, 9.563, 8.766], [10.735, 8.902, 8.269], [2.23, 3.098, 10.336], [1.54, 7.743, 0.136], [8.362, 4.243, 3.891], [3.548, 2.241, 5.813], [3.421, 5.446, 5.995], [8.137, 6.604, 9.862], [6.781, 0.674, 0.357], [3.605, 8.262, 3.316], [3.692, 10.522, 0.872], [4.046, 5.555, 9.567]], "Zn": [[2.494, 0.442, 8.158], [6.147, 9.688, 2.817], [2.25, 5.671, 2.834], [10.672, 5.471, 1.323], [7.535, 7.197, 2.764], [5.534, 2.167, 8.438], [0.435, 0.484, 0.216], [3.674, 8.822, 8.611], [1.783, 8.33, 5.847], [6.142, 6.962, 7.471], [5.34, 4.772, 3.903], [9.083, 6.318, 6.084], [5.689, 7.682, 0.586], [0.927, 5.728, 8.147], [4.86, 1.471, 3.21], [5.027, 9.809, 5.808], [9.283, 9.019, 0.552], [10.547, 1.756, 8.156]]}}, "structure_relaxed_by_dft": {"cubic_cell_side_angstrom": 10.767, "positions_angstrom": {"O": [[1.913, 9.07, 7.649], [5.314, 5.554, 0.373], [6.988, 5.521, 3.331], [10.079, 8.117, 6.417], [5.461, 7.806, 2.61], [0.596, 3.372, 0.761], [7.407, 7.329, 6.146], [0.512, 7.157, 9.249], [8.918, 8.062, 3.823], [7.333, 5.291, 8.51], [7.112, 2.301, 7.203], [1.323, 4.183, 3.635], [3.81, 6.003, 4.027], [2.622, 8.815, 1.501], [2.124, 0.82, 6.172], [4.941, 1.421, 1.029], [1.283, 1.648, 9.332], [8.145, 10.22, 10.294], [3.411, 7.411, 9.966], [4.203, 10.28, 2.927], [5.303, 9.063, 7.573], [0.198, 1.59, 3.582], [5.56, 9.666, 0.611], [2.208, 3.774, 6.318], [1.619, 6.279, 6.292], [3.132, 2.075, 3.841], [2.063, 1.052, 1.165], [10.136, 4.954, 7.226], [2.242, 4.715, 9.155], [1.684, 7.411, 3.612], [3.856, 1.81, 7.709], [9.425, 5.235, 10.483], [10.108, 10.016, 2.103], [8.084, 2.228, 4.094], [7.135, 2.778, 0.257], [9.118, 0.072, 4.861], [6.715, 9.859, 4.72], [10.374, 2.473, 6.195], [7.814, 4.543, 5.799], [3.157, 10.286, 9.759], [3.685, 8.529, 5.269], [10.568, 7.515, 1.395], [1.827, 5.918, 0.976], [7.766, 10.317, 7.041], [5.702, 3.231, 2.824], [4.424, 6.045, 7.629], [3.173, 3.548, 1.321], [5.239, 1.071, 5.269], [0.833, 9.622, 4.623], [9.926, 5.4, 4.496], [7.818, 7.531, 0.859], [6.336, 7.606, 9.404], [9.285, 4.116, 2.129], [9.533, 1.424, 0.902], [8.784, 8.214, 8.808], [6.074, 0.56, 9.254], [10.493, 10.752, 7.416], [9.239, 2.819, 9.052], [4.723, 3.964, 5.621], [7.333, 0.327, 2.269], [4.462, 3.45, 9.763], [0.312, 9.473, 10.253]], "Sn": [[7.261, 1.047, 5.629], [0.298, 0.597, 5.481], [9.183, 0.885, 2.85], [8.356, 3.853, 7.562], [0.026, 8.473, 3.185], [0.448, 4.252, 5.514], [1.699, 2.542, 2.536], [9.166, 3.283, 0.27], [5.269, 3.52, 0.921], [8.377, 8.971, 5.591], [6.959, 9.556, 8.749], [10.713, 8.887, 8.26], [2.238, 3.087, 10.322], [1.537, 7.733, 0.136], [8.339, 4.234, 3.882], [3.544, 2.239, 5.814], [3.407, 5.441, 5.982], [8.11, 6.595, 9.844], [6.778, 0.679, 0.356], [3.588, 8.249, 3.32], [3.687, 10.51, 0.873], [4.048, 5.551, 9.556]], "Zn": [[2.484, 0.435, 8.145], [6.14, 9.665, 2.813], [2.268, 5.644, 2.806], [10.666, 5.452, 1.32], [7.521, 7.193, 2.745], [5.523, 2.179, 8.43], [0.433, 0.488, 0.212], [3.661, 8.792, 8.582], [1.757, 8.306, 5.842], [6.124, 6.948, 7.445], [5.342, 4.768, 3.916], [9.073, 6.31, 6.074], [5.658, 7.668, 0.583], [0.915, 5.7, 8.149], [4.877, 1.465, 3.212], [4.996, 9.806, 5.795], [9.27, 9.007, 0.553], [10.523, 1.756, 8.142]]}}, "run_times": ["melt and quench on the learned potential PET-MAD-S 1.6, 6 runs (102 atoms): 6,134 to 10,023 s each on 4 vCPUs (AMD EPYC, Intel Xeon).", "r²SCAN response to a field in our DFT code, 4 runs (102 atoms): 28 to 35 s each on one H100."]}